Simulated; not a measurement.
{"formula": "Ba3Te", "space_group": "R-3m", "property": "orbital make-up of the electronic states", "method": {"name": "r²SCAN+rVV10, with Löwdin's projections of the states", "program": "our DFT code", "known_error": "In our tests on 61 crystals, our DFT code and VASP agreed within 0.05 eV on a centre and 1 point on a share nine times in ten, but another choice of orbitals often changes a share by 10 to 60% of itself, and typically moves a centre by 0.1 eV, or by 0.3 for an early metal's d and 0.7 for a metal's p."}, "notes": ["Our DFT code projects the states on free atoms' orbitals, made orthogonal by Löwdin's method, and our own script averages over energy, so counts and shares are approximate.", "A shell's centre is the mean energy of the middle 80% of its filled states, over all its element's atoms, and its marks are the means around their 10% and 90% points. Its count includes its share of the bonds, so a formally empty shell has one too.", "Energies are from the Fermi level, and states are counted down to −17 eV. A shell may have gaps between its marks, so its centre is a mean and needn't be a level. Weight in a distant band can pull a mark far out, and the centre too.", "Densities of states are of both spins, and are converged to about 5%, except beside narrow peaks and in dips. Those at the Fermi level are averaged over about 0.1 eV, so beside a steep edge they take in its tail.", "The rest of the states lies in shells that aren't named, such as most elements' outer s, or in no orbital, as between the atoms. Most metals' empty p shells aren't projected on, so their neighbours' counts and shares take in part of that weight.", "The empty d shell of Ba is projected on for the shares, and not for the counts.", "The d shell of Ba is wide enough to take in part of the neighbours' states, so its weight at the Fermi level can be too high.", "These states are calculated without spin–orbit coupling, which would split Ba 5p and Te 5p.", "The remaining notes are on the crystal's structure and ground state.", "r²SCAN+rVV10 can give a metal moments that are too large, or that the real one lacks, and can choose the wrong order."], "caution": "The crystal's structure or ground state is in some doubt; see the notes after the results.", "values": {"filled_shells": {"Ba 5p": {"electrons_per_atom": 6.0, "centre_eV": -14.74, "lower_mark_eV": -14.9, "upper_mark_eV": -14.6}, "Te 5s": {"electrons_per_atom": 1.9, "centre_eV": -11.38, "lower_mark_eV": -12.5, "upper_mark_eV": -11.2}, "Te 5p": {"electrons_per_atom": 5.4, "centre_eV": -3.15, "lower_mark_eV": -3.7, "upper_mark_eV": -2.6}}, "states_at_the_fermi_level_per_eV_per_atom": 0.89, "mean_states_per_eV_per_atom_in_ranges_from_the_fermi_level": {"−1.5 to 0 eV": 0.59, "−0.3 to 0 eV": 0.79, "0 to 0.3 eV": 0.98, "0 to 1.5 eV": 1.26}, "shares_at_the_fermi_level_percent": {"Ba 5d": 84, "Te 5p": 2, "the rest": 14}, "states_at_the_fermi_level_per_eV_per_atom_of_its_element": {"Ba 5d": 0.99, "Te 5s": 0.013, "Te 5p": 0.062}}, "structure": {"cell": {"a": 4.734, "c": 36.041}, "sites": [["Ba", "3a", 0, 0, 0], ["Ba", "6c", 0, 0, 0.2255], ["Te", "3b", 0, 0, 0.5]], "relaxed_in": "r²SCAN+rVV10", "starting_structure": "a calculated one from the Alexandria database"}, "ground_state": {"method": "r²SCAN+rVV10", "program": "our DFT code", "energy_above_hull_meV_per_atom": 85, "magnetic_order": "antiferromagnetic"}, "notes_on_the_results": {"notes": ["Within 1.5 eV of the Fermi level the density of states, per eV and atom and averaged over about 0.1 eV, is highest (1.76) at +1.30 eV. Within 1.5 eV of the Fermi level it is lowest (0.21) at the lower end of that range.", "The remaining notes are on the crystal's structure and ground state.", "Relaxing the crystal in its magnetic order failed or led to another order, so its structure is not its own minimum."]}, "run_times": {"this_property": ["Our DFT code, r²SCAN+rVV10 single point with density of states, 4 runs (16 atoms, 8×8×8 k-mesh, 15×15×15 k-mesh for the density of states, spin-polarised): 27 to 99 min each on 32 vCPUs (Intel Xeon), summing to 3.7 h.", "Our DFT code, r²SCAN+rVV10 single point with density of states, with its SCF unconverged, 2 runs (16 atoms, 8×8×8 k-mesh, 15×15×15 k-mesh for the density of states, spin-polarised): 88 to 99 min each on 16 vCPUs (AMD EPYC).", "Together these used 168 vCPU-hours.", "Of these, the runs added for the analysis of the shells (methods run: r²SCAN+rVV10) used 94 vCPU-hours.", "Of these, the runs added for the analysis of the Fermi level (methods run: r²SCAN+rVV10) used 74 vCPU-hours.", "A calculation may also rest on runs that weren't added for it."]}}